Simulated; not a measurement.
{"formula": "CaAl2Si2O7(OH)2·H2O", "space_group": "Cmcm", "property": "relaxed structure and ground state", "method": {"name": "PBE+D3", "program": "dft", "in_general": "The crystal is relaxed with density functional theory in a plane-wave PAW code, using PBE+D3, with spin. That is PBE, a GGA functional, with the D3(BJ) correction for dispersion forces. DFT starts from a learned potential's guess (PET-MAD or PET-OMat) where that lies near the starting structure, and from the starting structure too where the guess goes far. A few collinear magnetic orders are tried wherever a moment survives, and the relaxation keeps the starting symmetry unless such an order lowers it. All this is at 0 K, for perfectly ordered crystals, without zero-point energy, spin–orbit coupling or a Hubbard U."}, "values": {"volume_Å3_per_atom": 8.96, "density_g_per_cm3": 3.07, "formation_energy_eV_per_atom": -2.418, "band_gap_eV": 5.29, "least_direct_gap_eV": 5.29, "magnetic_order": "none"}, "structure": {"cell": {"a": 5.843, "b": 8.846, "c": 13.172}, "sites": [["Ca", "4c", 0, 0.1642, 0.25], ["Al", "8d", 0.25, 0.25, 0], ["H", "8f", 0, 0.0335, 0.5645], ["H", "8f", 0, 0.1644, 0.6875], ["Si", "8f", 0, 0.4824, 0.6327], ["O", "4c", 0, 0.448, 0.25], ["O", "4c", 0, 0.8963, 0.25], ["O", "8f", 0, 0.1423, 0.5529], ["O", "8f", 0, 0.3602, 0.0645], ["O", "16h", 0.2308, 0.3818, 0.6159]], "relaxed_in": "PBE+D3", "starting_structure": "a measured one from the Crystallography Open Database", "before_relaxation": {"space_group": "Cmcm", "cell": {"a": 5.85, "b": 8.79, "c": 13.122}, "sites": [["Ca", "4c", 0, 0.1667, 0.25], ["Al", "8d", 0.25, 0.25, 0], ["H", "8f", 0, 0.0383, 0.561], ["H", "8f", 0, 0.1623, 0.6886], ["Si", "8f", 0, 0.4807, 0.6328], ["O", "4c", 0, 0.4504, 0.25], ["O", "4c", 0, 0.8899, 0.25], ["O", "8f", 0, 0.1382, 0.5477], ["O", "8f", 0, 0.3629, 0.0648], ["O", "16h", 0.2273, 0.3785, 0.617]]}}, "measured": ["Measured at 295 K: a = 5.850 Å, b = 8.790 Å and c = 13.122 Å (Kolesov et al., European Journal of Mineralogy, 2007; COD 9010839). The relaxed volume is 0.9% larger. In the measured cell, the relaxed fractional coordinates put every atom within 0.08 Å of its measured place."], "notes_on_the_results": {"notes": ["Relaxed CaAl₂Si₂O₇(OH)₂·H₂O: space group Cmcm, 38 atoms in the primitive cell, 8.96 Å³ per atom, 3.07 g/cm³", "Neighbours: Ca has 8 O (6 at 2.37 to 2.51 and 2 at 3.00 Å) [4 more O at 3.49 to 3.57 Å]. Al has 6 O (2 at 1.88, 2 at 1.92 and 2 at 1.95 Å) [AlO₆ octahedron, angles 80 to 100°]. H1 has 1 O at 0.97 Å, and faces 2 O at 2.18 Å (O–H···O 131°). H2 has 1 O at 0.98 Å, and faces 1 O at 1.78 Å (O–H···O 141°). Si has 4 O (2 at 1.63 and 2 at 1.66 Å) [SiO₄ tetrahedron, angles 101 to 113°]. O1 has 2 Si at 1.66 Å (137° apart) and 1 Ca at 2.51 Å. O2 has 2 H at 0.98 Å (114° apart) and 1 Ca at 2.37 Å. O3 has 1 H at 0.97 Å and 2 Al at 1.88 Å (Al–O–Al 102°). O4 has 1 Si at 1.66 Å, 2 Al at 1.95 Å and 1 Ca at 3.00 Å. O5 has 1 Si at 1.63 Å, 1 Al at 1.92 Å (Si–O–Al 119°) and 1 Ca at 2.40 Å. The shortest Al–Al distance is 2.92 Å, Al–Si 3.07 Å, Si–Si 3.09 Å, Ca–Si 3.49 Å and Ca–Al 3.68 Å.", "Formation energy: −2.418 eV per atom, from fcc Ca (space group Fm-3m), fcc Al (space group Fm-3m), H₂ molecules, Si (space group Fd-3m) and O₂ molecules.", "Magnetism: no moments survive from a start with parallel spins.", "Band gap (PBE+D3): 5.29 eV, direct, at Γ."]}, "run_times": {"this_calculation": ["The learned potential PET-MAD, first guess at the structure, which DFT may not use (38 atoms): 12 s on 4 vCPUs (Intel Xeon).", "PBE+D3 single point (38 atoms, 30 k-points, spin-polarised): 17 s on 4 vCPUs (AMD EPYC).", "PBE+D3 single point (38 atoms, 147 k-points): 6 s on 16 vCPUs (AMD EPYC).", "PBE+D3 relaxation (38 atoms, 30 k-points, 7 steps): 29 s on 16 vCPUs (AMD EPYC).", "PBE+D3 single point with band energies (38 atoms, 32 k-points, bands at 58 k-points): 12 s on 16 vCPUs (Intel Xeon).", "PBE+D3 single point with band energies (38 atoms, 32 k-points, bands at 4 k-points): 8 s on 4 vCPUs (AMD EPYC).", "s-dftd3, D3 dispersion energies at several volumes (38 atoms): 1 s on 4 vCPUs (Intel Xeon).", "Together these used 15 vCPU-minutes."]}}